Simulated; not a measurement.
{"formula": "CsCuO", "space_group": "Cmcm", "property": "band gap", "method": {"name": "HSE06, without phonons or spin–orbit coupling, but for the values that name the coupling", "program": "dft", "known_error": "In our tests on 80 compounds of Cu or Ag, HSE06 missed the measured gap by 0.35 eV on average, and was usually too narrow."}, "notes": ["HSE06's band edges were sought on its k-mesh, at points where the ground state's bands lie at or near their edges, and where its own levels pointed to a narrower gap. So a place that symmetry doesn't fix is usually taken from those bands, and is only rough.", "Coordinates of k are in the reciprocal axes of the conventional cell."], "values": {"band_gap_eV": 2.2, "gap_type": "indirect, but nearly direct", "valence_top_at": "Γ", "conduction_bottom_at": "near k = (0.01, 0.21, 0)", "least_direct_gap_eV": 2.22, "least_direct_gap_at": "near k = (0.01, 0.21, 0)", "band_gap_with_spin_orbit_eV": 2.2}, "structure": {"cell": {"a": 5.958, "b": 10.303, "c": 4.925}, "sites": [["Cs", "4c", 0, 0.317, 0.25], ["Cu", "4a", 0, 0, 0], ["O", "4c", 0, 0.8709, 0.25]], "relaxed_in": "r²SCAN+rVV10", "starting_structure": "a measured one from the Crystallography Open Database"}, "ground_state": {"method": "r²SCAN+rVV10", "program": "dft", "energy_above_hull_meV_per_atom": 0, "band_gap_eV": 1.18, "magnetic_order": "none"}, "notes_on_the_results": {"notes": ["At their nearest, the two edges' k-points lie 0.13 Å⁻¹ apart.", "Spin–orbit coupling doesn't change the gap in r²SCAN on this structure, and so is taken not to change HSE06's."]}, "run_times": {"this_property": ["HSE06 single point with band energies (6 atoms, 90 k-points, bands at 5 k-points): 10 s on 16 vCPUs (AMD EPYC).", "r²SCAN single point, 2 runs (6 atoms): 5 s (72 k-points) and 9 s (256 k-points) on 4 vCPUs (AMD EPYC).", "r²SCAN single point with band energies, 3 runs (6 atoms, 72 k-points): from 5 s (bands at 26 k-points) to 10 s (bands at 85 k-points) on 4 vCPUs (AMD EPYC), summing to 21 s.", "r²SCAN+SOC single point with band energies (6 atoms, 72 k-points, with a search for the band edges over many further k-points): 8 s on 16 vCPUs (AMD EPYC).", "Together these used 7.1 vCPU-minutes.", "Of these, the runs added for a study of the band edges with spin–orbit coupling (methods run: r²SCAN, r²SCAN+SOC) used 4.5 vCPU-minutes.", "A calculation may also rest on runs that weren't added for it."]}}